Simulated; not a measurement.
{"property": "local vibrational modes of a defect", "host": "bulk 2H-WS₂", "formula": "WS2", "defect": "a vacancy of W paired with an interstitial H", "symbol": "v_W–H_i", "charge": "-1", "space_group_of_the_host": "P6_3/mmc", "series": ["Local modes of an interstitial H paired with another defect, in bulk 2H-WS₂", "Local modes of v_W–H_i in bulk 2H-WS₂, by charge", "Local modes of v_W–H_i(-1) across hosts"], "method": "Every value is calculated by DFT, and not measured, in the plane-wave PAW program VASP 6.6.1, and is in the meta-GGA r²SCAN unless it's under another method's name. The cell has 72 sites, on the measured lattice (Schutte et al., Journal of Solid State Chemistry, 1987, doi:10.1016/0022-4596(87)90057-0), with one mean-value k-point, a cutoff of 500 eV and the PAW files H_GW, S_GW and W_sv_GW. Its charge has a uniform background, and its forces no correction for that. Each run began with a rough one in PBEsol, from neutral atoms, whose mismatch in charge can set off a BRMIX warning there. The form and spin that it starts from were the lowest at this charge in HSE06, in a search of many sites, shapes and spins in our DFT code, on an earlier build, in which this charge is stable for some Fermi levels. That leaves out states whose carrier spreads into the host's bands. Such a search misses a lower form in about 4% of cases. r²SCAN relaxed that start, and moved the light atom (H#1) by ±0.02 Å along three axes. The other force constants began as the perfect supercell's in r²SCAN, with guessed springs for new bonds. Those that a local mode needs were then calculated, by further moves along it, until at least 95% of it lay along calculated moves. That analysis is by our own code. To compare methods, the screened hybrid HSE06 and the GGAs PBEsol and RPBE were each set to relax the defect in that cell, and to move it there along the highest of those modes, up to three (only the highest of a degenerate set), allowing for a small change in their shape. All keep that one lattice. Each method's own would change its values. A stretch's anharmonic levels solve Schrödinger's equation on r²SCAN's curve along that mode alone. That leaves out its coupling to bends, rotation and the neighbours' own motion, which matters most for H between two atoms or in a strong hydrogen bond. There is no dispersion term, spin–orbit coupling, temperature or zero-point expansion of the lattice.", "lab_check": "For modes of H, r²SCAN passed a check against 43 measured lines, mostly stretches, in Si, Ge, III–V and II–VI compounds and oxides. Taking the anharmonic fundamental where one is given, it was 3.3% off on average and 12% at worst, and its changes between defects in one host were 15% off, with the right sign in all 61 that were over 3%. Ten of those stretches have only a harmonic value, which was 5% too high on average. With the same anharmonic shifts, HSE06 was about 4% off (mostly too high), PBEsol 6% (mostly too low) and RPBE 3%. Over both H and heavier atoms, 45 isotope shifts were 4.6% off. Most of the measured lines were read in abstracts, reviews and tables, and no mode in a gap of the host's bands was among them.", "known_error": "In 95 defects in oxides, nitrides and other crystals with wide gaps, a cell of about twice this size changed local modes by 0.5% on average and 2.6% at most, but for one that relaxed otherwise. A 2×2×2 k-mesh changed those of about 120 defects by 0.2% on average and 3% at most. Harder PAW files at 950 eV changed 115 defects' modes by 0.5% on average and 7% at most. Moving every atom changed three defects' by at most 0.2%. A mode near a band's edge can count as local in one cell and not in another, and one can be missed if it's weakly localised, above all in a gap, or if it lies mostly on a displaced neighbour. Under 1,000 cm⁻¹ HSE06's values, which come from its forces, are now and then rough. ", "definitions": "A local mode here lies outside the perfect crystal's phonon bands (over 1% above their top, or in a gap and 2.5% clear of them), and has at least 30% of its kinetic energy on the light atoms and their neighbours. The defect's other atoms may have modes of their own, which are given apart, and only where they were calculated and lie over 2% above the bands. The point group is that of the atoms within about 3 Å of the defect, to 0.05 Å. Modes that it makes degenerate are given as one, at their mean, since the cell's shape and its k-points can split them, and can lower the point group too. Wavenumbers are harmonic unless they're called anharmonic, and are for each element's commonest isotope. Whether a mode shows in infrared absorption or Raman scattering isn't calculated. A light atom's force constants and own wavenumbers are with every other atom held, along its three principal axes, and aren't lines of a spectrum. Its quartiles are those of the wavenumbers among which its kinetic energy along that axis is shared once all atoms move. Inside the host's bands these are rough, since they rest mostly on the perfect crystal's force constants, and are no sharp lines. A small v is a vacancy.", "notes": ["In the search another spin lay within about 0.1 eV, so its spin is undecided."], "structure_in_r²SCAN": {"shape": "One H lies between the sites, with 1 S at 1.35 Å. A 6-fold site of W is empty, 3.74 Å from the H.", "point_group": "Cs", "atoms_Å": {"H#1": "0.000 0.000 0.000", "S#2": "-0.001 0.908 1.002", "W#3": "3.172 2.760 2.597", "W#4": "-3.175 2.759 2.598", "W#5": "1.575 -0.057 2.588", "S#6": "0.000 0.996 3.983"}, "largest_force_left_eV/Å": 0.008}, "electrons_in_r²SCAN": {"net_spin_μB": 2, "moments_in_the_atoms'_spheres_μB": {"W#3": 0.22, "W#4": 0.21, "W#5": 0.25, "S#6": 0.16}, "least_gap_within_one_spin_at_the_k_point_eV": 0.48, "energies_of_other_net_spins_above_it_unrelaxed_eV": {"0 μB, with every electron paired (opposed spins weren't tried, and may lie lower)": 0.12, "4 μB": 0.67}}, "top_of_the_host's_phonon_bands_in_r²SCAN": "449 cm⁻¹, from the force constants of a perfect cell of 120 sites. Those lack the long-range field of the longest longitudinal optical waves, which may lie higher, or in a gap. Without that field a gap among the optical bands can also close, and a mode in it then isn't listed.", "local_modes": [{"r²SCAN_wavenumber_cm⁻¹": 2568, "degeneracy": 1, "lies": "472% above the host's phonon bands", "motion": "It mainly stretches S#2–H#1.", "shares_of_its_kinetic_energy": {"H#1": 0.97, "S#2": 0.03}, "moves_for_a_longest_of_1": {"H#1": "0.00 -0.68 -0.74"}, "changes_of_bonds_with_those_moves": {"H#1–S#2": 1.03}, "direction_of_H#1's_move": "42° from the c axis", "isotopes_in_r²SCAN": [{"change": "D in place of H at H#1", "wavenumber_cm⁻¹": 1843, "shift_cm⁻¹": -725.2, "ratio_of_H's_to_D's": 1.393}, {"change": "³⁴S in place of ³²S at S#2", "wavenumber_cm⁻¹": 2566, "shift_cm⁻¹": -2.2}], "anharmonic_in_r²SCAN": {"fundamental_cm⁻¹": 2444, "change_from_the_harmonic_%": -4.8, "first_overtone_cm⁻¹": 4764, "fundamental_with_D_cm⁻¹": 1779, "ratio_of_H's_to_D's": 1.374, "change_in_S#2–H#1_in_Å_and_energy_in_eV": ["-0.295 1.839", "-0.148 0.342", "0.000 0.000", "0.148 0.196", "0.295 0.606", "0.443 1.065"]}, "by_method_cm⁻¹": {"r²SCAN": 2568, "HSE06": 2605, "PBEsol": 2404, "RPBE": 2495}, "methods'_range_as_%_of_their_mean": 8.0}, {"r²SCAN_wavenumber_cm⁻¹": 711, "degeneracy": 1, "lies": "58% above the host's phonon bands", "motion": "H#1 moves across its bond to S#2: a bend, or wag.", "shares_of_its_kinetic_energy": {"H#1": 0.96, "S#2": 0.03}, "moves_for_a_longest_of_1": {"H#1": "0.01 0.72 -0.70"}, "direction_of_H#1's_move": "46° from the c axis", "isotopes_in_r²SCAN": [{"change": "D in place of H at H#1", "wavenumber_cm⁻¹": 514, "shift_cm⁻¹": -197.1, "ratio_of_H's_to_D's": 1.384}, {"change": "³⁴S in place of ³²S at S#2", "wavenumber_cm⁻¹": 710, "shift_cm⁻¹": -0.7}], "by_method_cm⁻¹": {"r²SCAN": 711, "HSE06": 713, "PBEsol": 665, "RPBE": 684}, "methods'_range_as_%_of_their_mean": 6.9}, {"r²SCAN_wavenumber_cm⁻¹": 686, "degeneracy": 1, "lies": "53% above the host's phonon bands", "motion": "H#1 moves across its bond to S#2: a bend, or wag.", "shares_of_its_kinetic_energy": {"H#1": 0.95, "S#2": 0.04}, "moves_for_a_longest_of_1": {"H#1": "1.00 -0.01 0.01"}, "direction_of_H#1's_move": "89° from the c axis", "isotopes_in_r²SCAN": [{"change": "D in place of H at H#1", "wavenumber_cm⁻¹": 500, "shift_cm⁻¹": -186.1, "ratio_of_H's_to_D's": 1.373}, {"change": "³⁴S in place of ³²S at S#2", "wavenumber_cm⁻¹": 685, "shift_cm⁻¹": -0.8}], "by_method_cm⁻¹": {"r²SCAN": 686, "HSE06": 694, "PBEsol": 633, "RPBE": 650}, "methods'_range_as_%_of_their_mean": 9.2}], "light_atoms_in_r²SCAN": [{"atom": "H#1", "neighbours_Å": {"S#2": 1.353}, "principal_axes": [{"axis": "0.00 -0.67 -0.74", "force_constant_eV/Å²": 23.7, "own_wavenumber_cm⁻¹": 2531, "quartiles_cm⁻¹": [2570, 2570, 2570]}, {"axis": "-0.02 -0.74 0.67", "force_constant_eV/Å²": 1.8, "own_wavenumber_cm⁻¹": 698, "quartiles_cm⁻¹": [710, 710, 710]}, {"axis": "1.00 -0.01 0.01", "force_constant_eV/Å²": 1.68, "own_wavenumber_cm⁻¹": 674, "quartiles_cm⁻¹": [690, 690, 690]}], "harmonic_zero_point_energy_saved_by_D_meV": 70}], "bonds_by_method_Å": {"H#1–S#2": {"r²SCAN": 1.353, "HSE06": 1.35, "PBEsol": 1.376, "RPBE": 1.361}}, "host_crystal": {"primitive_cell_Å": ["3.1530 0.0000 0.0000", "-1.5765 2.7306 0.0000", "0.0000 0.0000 12.3230"], "supercell_matrices": {"72 sites": [[-2, 2, 0], [-4, -2, 0], [1, 0, 1]]}}, "run_times": ["r²SCAN relaxation, force constants and local modes, in VASP, in the small cell (72 atoms): 4,581 s on 16 vCPUs (AMD EPYC).", "HSE06 relaxation and displacements, in VASP, in the small cell (72 atoms): 4,530 s on 32 vCPUs (AMD EPYC).", "PBEsol relaxation and displacements, in VASP, in the small cell (72 atoms): 1,611 s on 16 vCPUs (AMD EPYC).", "RPBE relaxation and displacements, in VASP, in the small cell (72 atoms): 1,127 s on 16 vCPUs (AMD EPYC).", "r²SCAN single point at another spin, in VASP, in the small cell, 2 runs (72 atoms): 194 to 241 s each on 16 vCPUs (AMD EPYC)."]}